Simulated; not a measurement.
{"series": "Loss of OiPr from Hf(OiPr)Z3 as a radical, in the gas", "what_changes": "the ligand Z, which stays", "about": "These values are gathered from the members' own records, and the series may have further members that aren't given here. A pair of members is compared in the methods that have both. The methods disagree on it if two put it in opposite orders, each by more than any stated margin, and it's otherwise too close to tell if one is within that margin. Signs are counted likewise. A percentage is null where the mean size is within the margin. Agreement between methods doesn't show that they're right.", "quantities": [{"quantity": "the reaction's enthalpy at 298 K, in kJ/mol", "methods_and_checks": ["Single points, in Gaussian bases, on PBE0-D3(BJ) structures, with shared vibrational and spin–orbit terms. CCSD(T) is in a triple-zeta basis, with MP2's correction to quadruple zeta. A member may never have been made. The check that follows covers only the members that are marked as within it. On 30 measured transition metals' bond enthalpies (nearly all to F, Cl or methyl, and none of them to Zr or Hf), ωB97M-V is off by a mean of 18 kJ/mol (4.8%), and passes the marks that were set beforehand."], "members": [{"member": "HfCl3(OiPr) (Z = Cl)", "ωB97M-V": 518.8, "PBE0-D3(BJ)": 504.0, "r²SCAN-D4": 502.9, "ωB97M(2)": 529.0, "CCSD(T)": 537.9}, {"member": "Hf(NMe2)3(OiPr) (Z = NMe2, dimethylamido)", "ωB97M-V": 515.9, "PBE0-D3(BJ)": 491.2, "r²SCAN-D4": 487.5, "ωB97M(2)": 518.7, "CCSD(T)": 525.1}, {"member": "Hf(OMe)3(OiPr) (Z = OMe, methoxo)", "ωB97M-V": 493.0, "PBE0-D3(BJ)": 472.3, "r²SCAN-D4": 468.4, "ωB97M(2)": 495.4, "CCSD(T)": 505.9}, {"member": "Hf(OiPr)4 (Z = OiPr, isopropoxo)", "ωB97M-V": 497.6, "PBE0-D3(BJ)": 477.4, "r²SCAN-D4": 471.3, "ωB97M(2)": 498.7}], "agreement": {"margin": 4.0, "all methods": {"on_each_member's_sign": {"agree": 4, "disagree": 0}, "on_each_pair's_order": {"agree": 4, "disagree": 0, "too_close_to_tell": 2}}, "PBE0-D3(BJ) against ωB97M-V": {"on_each_member's_sign": {"agree": 4, "disagree": 0}, "on_each_pair's_order": {"agree": 5, "disagree": 0, "too_close_to_tell": 1}, "mean_difference": -20.1, "mean_absolute_difference_as_percent_of_the_mean_size": 4.0, "mean_absolute_difference_in_changes_between_members_as_percent_of_their_mean_size": 31.6}, "r²SCAN-D4 against ωB97M-V": {"on_each_member's_sign": {"agree": 4, "disagree": 0}, "on_each_pair's_order": {"agree": 4, "disagree": 0, "too_close_to_tell": 2}, "mean_difference": -23.8, "mean_absolute_difference_as_percent_of_the_mean_size": 4.7, "mean_absolute_difference_in_changes_between_members_as_percent_of_their_mean_size": 41.0}, "ωB97M(2) against ωB97M-V": {"on_each_member's_sign": {"agree": 4, "disagree": 0}, "on_each_pair's_order": {"agree": 4, "disagree": 0, "too_close_to_tell": 2}, "mean_difference": 4.13, "mean_absolute_difference_as_percent_of_the_mean_size": 0.8, "mean_absolute_difference_in_changes_between_members_as_percent_of_their_mean_size": 28.9}, "CCSD(T) against ωB97M-V": {"on_each_member's_sign": {"agree": 3, "disagree": 0}, "on_each_pair's_order": {"agree": 2, "disagree": 0, "too_close_to_tell": 1}, "mean_difference": 13.7, "mean_absolute_difference_as_percent_of_the_mean_size": 2.7, "mean_absolute_difference_in_changes_between_members_as_percent_of_their_mean_size": 38.4}}}, {"quantity": "the length of the bond that breaks, in Å", "methods_and_checks": ["Relaxed in PBE0-D3(BJ), in the DFT code. On 33 measured gas-phase bond lengths, PBE0-D3(BJ) is off by a mean of 0.009 Å (0.5%), and passes the marks that were set beforehand."], "members": [{"member": "HfCl3(OiPr) (Z = Cl)", "PBE0-D3(BJ)": 1.857}, {"member": "Hf(NMe2)3(OiPr) (Z = NMe2, dimethylamido)", "PBE0-D3(BJ)": 1.93}, {"member": "Hf(OMe)3(OiPr) (Z = OMe, methoxo)", "PBE0-D3(BJ)": 1.916}, {"member": "Hf(OiPr)4 (Z = OiPr, isopropoxo)", "PBE0-D3(BJ)": 1.92}]}]}